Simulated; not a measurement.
{"formula": "ScZr2Ga2", "space_group": "P4/mbm", "property": "orbital make-up of the electronic states", "method": {"name": "r²SCAN, with Löwdin's projections of the states", "program": "our DFT code", "known_error": "In our tests on 61 crystals, our DFT code and VASP agreed within 0.05 eV on a centre and 1 point on a share nine times in ten, but another choice of orbitals often changes a share by 10 to 60% of itself, and typically moves a centre by 0.1 eV, or by 0.3 for an early metal's d and 0.7 for a metal's p."}, "notes": ["Our DFT code projects the states on free atoms' orbitals, made orthogonal by Löwdin's method, and our own script averages over energy, so counts and shares are approximate.", "A shell's centre is the mean energy of the middle 80% of its filled states, over all its element's atoms, and its marks are the means around their 10% and 90% points. Its count includes its share of the bonds, so a formally empty shell has one too.", "Energies are from the Fermi level, and states are counted down to −17 eV. A shell may have gaps between its marks, so its centre is a mean and needn't be a level. Weight in a distant band can pull a mark far out, and the centre too.", "Densities of states are of both spins, and are converged to about 5%, except beside narrow peaks and in dips. Those at the Fermi level are averaged over about 0.1 eV, so beside a steep edge they take in its tail.", "The rest of the states lies in shells that aren't named, such as most elements' outer s, or in no orbital, as between the atoms. Most metals' empty p shells aren't projected on, so their neighbours' counts and shares take in part of that weight.", "The d shell of Sc is wide enough to take in part of the neighbours' states, so its weight in the filled states and at the Fermi level can be too high."], "caution": "The crystal's structure or ground state is in some doubt; see the notes after the results.", "values": {"filled_shells": {"Sc 3d": {"electrons_per_atom": 1.7, "centre_eV": -1.2, "lower_mark_eV": -4.1, "upper_mark_eV": -0.2}, "Zr 4d": {"electrons_per_atom": 3.1, "centre_eV": -1.46, "lower_mark_eV": -4.7, "upper_mark_eV": -0.3}, "Ga 4s": {"electrons_per_atom": 1.1, "centre_eV": -6.57, "lower_mark_eV": -8.2, "upper_mark_eV": -3.8}, "Ga 4p": {"electrons_per_atom": 2.5, "centre_eV": -2.1, "lower_mark_eV": -5.2, "upper_mark_eV": -0.8}}, "states_at_the_fermi_level_per_eV_per_atom": 0.8, "mean_states_per_eV_per_atom_in_ranges_from_the_fermi_level": {"−1.5 to 0 eV": 0.97, "−0.3 to 0 eV": 0.69, "0 to 0.3 eV": 0.95, "0 to 1.5 eV": 0.64}, "shares_at_the_fermi_level_percent": {"Zr 4d": 51, "Sc 3d": 33, "Ga 4p": 8, "the rest": 8}, "states_at_the_fermi_level_per_eV_per_atom_of_its_element": {"Sc 3d": 1.33, "Zr 4d": 1.03, "Ga 4s": 0.005, "Ga 4p": 0.15}}, "structure": {"cell": {"a": 7.249, "c": 3.811}, "sites": [["Sc", "2a", 0, 0, 0], ["Zr", "4h", 0.175, 0.675, 0.5], ["Ga", "4g", 0.3764, 0.8764, 0]], "relaxed_in": "r²SCAN", "starting_structure": "a calculated one from the Alexandria database"}, "ground_state": {"method": "r²SCAN", "program": "our DFT code", "energy_above_hull_meV_per_atom": 9, "magnetic_order": "ferromagnetic"}, "notes_on_the_results": {"notes": ["Within 1.5 eV of the Fermi level the density of states, per eV and atom and averaged over about 0.1 eV, is highest (1.29) at −0.90 eV. It stays above half of that from −1.83 to +0.68 eV, which reaches beyond those 1.5 eV. Within 1.5 eV of the Fermi level it is lowest (0.33) at +1.45 eV.", "The remaining notes are on the crystal's structure and ground state.", "DFT often gives a metal weak moments that the real one lacks, so this one's may not be real."]}, "run_times": {"this_property": ["Our DFT code, r²SCAN single point with density of states (10 atoms, 225 k-points, 1,377-point k-mesh for the density of states, spin-polarised): 33 s on 16 vCPUs (AMD EPYC)."]}}